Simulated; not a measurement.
{"formula": "C20H20CuN10O8", "space_group": "P-1", "property": "orbital make-up of the electronic states", "method": {"name": "r²SCAN+rVV10, with Löwdin's projections of the states", "program": "our DFT code", "known_error": "In our tests on 61 crystals, our DFT code and VASP agreed within 0.05 eV on a centre and 1 point on a share nine times in ten, but another choice of orbitals often changes a share by 10 to 60% of itself, and typically moves a centre by 0.1 eV, or by 0.3 for an early metal's d and 0.7 for a metal's p."}, "notes": ["Our DFT code projects the states on free atoms' orbitals, made orthogonal by Löwdin's method, and our own script averages over energy, so counts and shares are approximate.", "A shell's centre is the mean energy of the middle 80% of its filled states, over all its element's atoms, and its marks are the means around their 10% and 90% points. Its count includes its share of the bonds, so a formally empty shell has one too.", "Energies are from the valence-band top, and states are counted down to −12 eV. A shell may have gaps between its marks, so its centre is a mean and needn't be a level. Weight in a distant band can pull a mark far out, and the centre too.", "The shares of the highest filled and the lowest empty state are means over any states that are degenerate with them. Those within 0.3 eV can differ, since a flatter band nearby can outweigh that state.", "The rest of the states lies in shells that aren't named, such as most elements' outer s, or in no orbital, as between the atoms. Most metals' empty p shells aren't projected on, so their neighbours' counts and shares take in part of that weight.", "The remaining notes are on the crystal's structure and ground state.", "Without a U, the gap in r²SCAN+rVV10 of a compound with moments on an open d shell can be several times too narrow.", "r²SCAN+rVV10 can choose the wrong magnetic order, or give one to a crystal that really has none."], "caution": "Some of these results are doubtful; see the notes after them.", "values": {"filled_shells": {"Cu 3d": {"electrons_per_atom": 9.2, "centre_eV": -2.57, "lower_mark_eV": -5.2, "upper_mark_eV": -1.0}, "C 2p": {"electrons_per_atom": 2.7, "centre_eV": -5.05, "lower_mark_eV": -9.8, "upper_mark_eV": -0.8}, "O 2p": {"electrons_per_atom": 4.6, "centre_eV": -4.02, "lower_mark_eV": -9.0, "upper_mark_eV": -1.1}, "N 2p": {"electrons_per_atom": 3.3, "centre_eV": -5.78, "lower_mark_eV": -9.8, "upper_mark_eV": -1.5}, "H 1s": {"electrons_per_atom": 0.6, "centre_eV": -6.92, "lower_mark_eV": -10.3, "upper_mark_eV": -3.8}}, "shares_within_0.3_eV_of_the_valence_band_top_percent": {"C 2p": 71, "O 2p": 19, "N 2p": 8, "the rest": 1}, "shares_within_0.3_eV_of_the_conduction_band_bottom_percent": {"Cu 3d": 61, "N 2p": 20, "C 2p": 2, "H 1s": 1, "the rest": 17}, "shares_of_the_highest_filled_state_percent": {"C 2p": 73, "O 2p": 19, "N 2p": 7, "the rest": 1}, "shares_of_the_lowest_empty_state_percent": {"Cu 3d": 61, "N 2p": 20, "C 2p": 2, "H 1s": 1, "the rest": 17}, "other_spins_edge_below_the_valence_band_top_eV": 0.0, "other_spins_edge_above_the_conduction_band_bottom_eV": 1.73, "top_and_bottom_have_opposite_spins": false}, "structure": {"cell": {"a": 8.001, "b": 8.227, "c": 9.265, "alpha": 106.93, "beta": 99.66, "gamma": 96.15}, "sites": [["Cu", "1a", 0, 0, 0], ["C", "2i", 0.1038, 0.3571, 0.2182], ["C", "2i", 0.1314, 0.2792, 0.6758], ["C", "2i", 0.1939, 0.4026, 0.8204], ["C", "2i", 0.214, 0.9373, 0.7463], ["C", "2i", 0.2295, 0.2576, 0.5627], ["C", "2i", 0.2396, 0.4883, 0.2791], ["C", "2i", 0.324, 0.26, 0.1356], ["C", "2i", 0.354, 0.5034, 0.8514], ["C", "2i", 0.3906, 0.3565, 0.5947], ["C", "2i", 0.4528, 0.4788, 0.7392], ["O", "2i", 0.0234, 0.8233, 0.3594], ["O", "2i", 0.1726, 0.8099, 0.1237], ["O", "2i", 0.3712, 0.9342, 0.331], ["O", "2i", 0.4336, 0.8918, 0.1053], ["N", "2i", 0.1437, 0.9655, 0.8484], ["N", "2i", 0.1577, 0.2156, 0.1293], ["N", "2i", 0.2866, 0.8959, 0.628], ["N", "2i", 0.3279, 0.8789, 0.1863], ["N", "2i", 0.3786, 0.4252, 0.2265], ["H", "2i", 0.0277, 0.6449, 0.77], ["H", "2i", 0.0735, 0.8131, 0.2661], ["H", "2i", 0.1172, 0.4198, 0.9082], ["H", "2i", 0.1802, 0.1606, 0.4513], ["H", "2i", 0.204, 0.8745, 0.5242], ["H", "2i", 0.2506, 0.6189, 0.3522], ["H", "2i", 0.4058, 0.1791, 0.0778], ["H", "2i", 0.4081, 0.9623, 0.6406], ["H", "2i", 0.4022, 0.6002, 0.9629], ["H", "2i", 0.4677, 0.3376, 0.5072]], "relaxed_in": "r²SCAN+rVV10", "starting_structure": "a measured one from the Crystallography Open Database"}, "ground_state": {"method": "r²SCAN+rVV10", "program": "our DFT code", "energy_above_hull_meV_per_atom": 353, "magnetic_order": "ferromagnetic", "kind_of_order_is_decided_in_this_method": false}, "notes_on_the_results": {"notes": ["What a shell has below the lowest energy that is counted, as in the 2s bands of N, O and F, is left out, so its count can be short. That limit may run through a band here, so the marks and centres of H 1s may depend on it.", "The remaining notes are on the crystal's structure and ground state.", "Its volume ends 8% smaller than in the measured structure from which it began. The calculation leaves out thermal and zero-point expansion.", "The magnetic order is undecided, since the lowest states are too close to rank with confidence. The spins lie 8.0 Å or more apart and hardly couple, so they would be paramagnetic at all but the lowest temperatures."]}, "run_times": {"this_property": ["Our DFT code, r²SCAN+rVV10 single point with density of states (59 atoms, 48 k-points, 7×7×7 k-mesh for the density of states, spin-polarised): 7.3 min on 16 vCPUs (AMD EPYC)."]}}